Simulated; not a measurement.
{"property": "cleavage", "host": "PtSe2", "host_structure": "1T", "plane": "(0 0 0 1)", "series": ["The cleavage of 1T-PtSe2", "The cleavage of 1T crystals on (0 0 0 1)"], "definition": "The work of separation is the energy to part the crystal at a cut, per unit area, and so is the sum of the two new faces' energies. The rigid one moves the two sides apart with no atom relaxed, and the traction is its slope with the opening. The cut is the one with the lowest relaxed work that was found in the plane's own cell, and the lowest work also counts any wider cell that was searched. Griffith's toughness is the stress intensity at which a sharp mode-I crack on this plane releases the lowest work, by anisotropic elasticity in plane strain. It is given as a range over the directions of the crack's front. It leaves out lattice trapping and plastic flow, so a ductile metal's real toughness is far higher. The z axis is the plane's normal, so a slab's upper face is (0 0 0 1).", "method": "r²SCAN+rVV10 in VASP 6.6.1 (a patched build), on 12 atoms that are 21.2 Å thick, in a cell of 3.73 × 3.73 Å at 60°, with about 12.5 Å of vacuum once they're apart. The learned potential PET-MAD ranked 2 cuts of the plane's own cell, and searched the lowest for other forms, in 34 relaxations from shakes and bursts of heat. It searched 1 doubled cell and the 2×2 one likewise, for reconstructions and stepped cuts, in 254 more. r²SCAN+rVV10 then relaxed the starts that are listed, and every value and structure here is DFT's. No atom was added or removed, and a reconstruction of a longer period would be missed. Proposed forms in which a layer peels off were left out, since in a metastable crystal they begin another phase. So were clean faces on which the search's heat or hard shakes had put an atom on another element's site, or sunk one metal below another, which takes diffusion. The slab's middle, with 4 of its atoms, was held as in the crystal. The rest was relaxed on 64 k-points, and the energy is on 169 k-points, with Methfessel–Paxton smearing of 0.2 eV and, where its faces differ, a dipole correction. A relaxation had that only if the slab has a gap and its two vacuum levels differ by over 1 eV. The closed cell has the same points in the plane, and its cut was opened by lengthening its third vector, with fewer points along that as it opens, which can move the curve's tail by up to 3% of the work. All values are from plane waves to 600 eV and the PAW datasets Pt_sv_GW and Se_GW (but Se_sv_GW in rev-vdW-DF2 and Se_sv_GW in optB88-vdW). Stresses were corrected for the basis's Pulay stress. The clean cells were run without spin. rev-vdW-DF2 and optB88-vdW repeated the key energies, and the traction at r²SCAN+rVV10's peak, as single points on its structures, strained to their own lattices. The other functionals had the starting moments of r²SCAN+rVV10's magnetic states, and tried no others. Bader's charges are from critic2. Neighbours are listed out to 3.07 Å, or to 1.22 times the nearest one's distance if that is more, and gaps are those on the k-mesh. There is no spin–orbit coupling, zero-point motion or temperature.", "known_errors": "The main method missed its check against published measurements, most of them taken from abstracts or at second hand: Griffith's toughness was off by 64% (1.3 MPa√m) at the median of 12 measured planes of metallic crystals, and too low in 9, as plastic flow adds to the real one, and the order was right in 60% of the pairs whose measurements differ by over 30%. The plane of lowest toughness was one that is seen to cleave most readily in 36 of 47 crystals. In a sample of planes, a finer k-mesh or a thicker slab moved the work by under 1%, but by 3% where a face reconstructs deeply. Single points in a second code, our DFT code, on the same structures gave most works within 2%, and all within about 4%. With dispersion a slab still attracts its images: twice the vacuum raised such functionals' works by up to 0.013 J/m², which is 3% of a layered crystal's. A harder search of the wider cells was then added wherever a wider form competes, except in metallic elements, but such a plane may have a still lower one. The traction is that of the cut of the lowest rigid work, and on the learned potential another cut's peak is over 10% lower in 4% of planes. ", "rigid_work_of_separation_J_per_m2": {"r2SCAN+rVV10": 0.385, "rev-vdW-DF2": 0.369, "optB88-vdW": 0.403}, "relaxed_work_of_separation_J_per_m2": {"r2SCAN+rVV10": 0.382, "rev-vdW-DF2": 0.362, "optB88-vdW": 0.398}, "agreement_on_the_lowest_work": "The methods span 0.036 J/m², or 9% of their mean size.", "peak_traction_GPa": {"r2SCAN+rVV10": 1.54, "rev-vdW-DF2": 1.5, "optB88-vdW": 1.54}, "agreement_on_the_traction": "The methods span 0.04 GPa, or 3% of their mean size.", "opening_at_the_peak_r2SCAN+rVV10_ang": 0.9, "Griffith_toughness_r2SCAN+rVV10_MPa_sqrt_m": [0.106, 0.107], "stiffness_along_the_normal_r2SCAN+rVV10_GPa": 20, "cut": {"bonds_broken_in_the_cell": "none", "outermost_atoms": "1 Se on both faces", "gap_between_its_atomic_planes_ang": 2.7}, "perfect_crystal_r2SCAN+rVV10": {"space_group": "P-3m1 (164)", "conventional_cell_to_which_the_indices_refer": {"a_ang": 3.729, "c_ang": 5.299, "gamma": 120.0}, "atoms": [{"element": "Se", "neighbours_ang": "3 Pt at 2.515", "bader_charge_e": -0.08}, {"element": "Pt", "neighbours_ang": "6 Se at 2.515", "bader_charge_e": 0.15}]}, "rigid_opening_r2SCAN+rVV10": {"columns": ["opening_ang", "energy_J_per_m2", "traction_GPa"], "rows": ["0 | 0.0 | 0.0", "0.15 | 0.004 | 0.57", "0.3 | 0.015 | 0.96", "0.45 | 0.032 | 1.24", "0.6 | 0.052 | 1.42", "0.8 | 0.082 | 1.53", "0.9 | 0.097 | 1.54", "1.05 | 0.12 | 1.52", "1.4 | 0.171 | 1.35", "1.9 | 0.23 | 1.03", "2.6 | 0.287 | 0.63", "3.6 | 0.332 | 0.31", "apart | 0.385 | –"]}, "starts_on_the_coarser_mesh_r2SCAN+rVV10": [{"start": "the rigid cut", "work_J_per_m2": 0.38, "ended": "as the one given"}, {"start": "a shake of the best", "work_J_per_m2": 0.38}], "relaxed_slab_r2SCAN+rVV10": {"work_function_eV": 4.87, "outermost_atoms_of_either_face": [{"element": "Se", "depth_ang": 0.0, "moved_outwards_ang": 0.02, "moved_sideways_ang": 0.0, "neighbours_ang": "3 Pt at 2.522", "bader_charge_e": -0.09}, {"element": "Pt", "depth_ang": 1.31, "moved_outwards_ang": 0.01, "moved_sideways_ang": 0.0, "neighbours_ang": "3 Se at 2.510, 3 Se at 2.522", "bader_charge_e": 0.16}], "structure": {"cell_ang": [[3.729, 0.0, 0.0], [1.865, 3.23, 0.0], [0.0, 0.0, 31.0]], "atoms_ang": ["Se -1.865 1.077 6.230", "Pt 0.000 0.000 7.543", "Se -1.865 -1.077 8.834", "Se -1.865 1.077 11.548", "Pt 0.000 0.000 12.849", "Se -1.865 -1.077 14.150", "Se -1.865 1.077 16.847", "Pt 0.000 0.000 18.148", "Se -1.865 -1.077 19.449", "Se -1.865 1.077 22.163", "Pt 0.000 0.000 23.454", "Se -1.865 -1.077 24.767"]}}, "run_times": ["r²SCAN+rVV10 relaxation of the crystal, in VASP (3 atoms): 1,275 s on 16 vCPUs (Intel Xeon).", "a search of cuts and their faces on the learned potential PET-MAD (12 atoms): 75 s on 16 vCPUs (Intel Xeon).", "r²SCAN+rVV10 relaxation of a slab, in VASP (12 atoms): 175 s on 16 vCPUs (Intel Xeon).", "r²SCAN+rVV10 relaxation of a slab, from a shake, in VASP (12 atoms): 693 s on 16 vCPUs (Intel Xeon).", "r²SCAN+rVV10 single point of the closed cell, in VASP (12 atoms): 387 s on 16 vCPUs (AMD EPYC).", "r²SCAN+rVV10 single point of a slab, in VASP, 2 runs (12 atoms): 171 to 270 s each on 16 vCPUs (AMD EPYC).", "r²SCAN+rVV10 single point of a partly opened cut, in VASP, 11 runs (12 atoms): 195 to 492 s each on 16 vCPUs (AMD EPYC, Intel Xeon).", "rev-vdW-DF2 relaxation of the crystal, in VASP (3 atoms): 1,168 s on 16 vCPUs (AMD EPYC).", "rev-vdW-DF2 single point of the closed cell, in VASP (12 atoms): 479 s on 16 vCPUs (AMD EPYC).", "rev-vdW-DF2 single point of a slab, in VASP, 2 runs (12 atoms): 386 to 462 s each on 16 vCPUs (AMD EPYC).", "rev-vdW-DF2 single point of a partly opened cut, in VASP (12 atoms): 444 s on 32 vCPUs (Intel Xeon).", "optB88-vdW relaxation of the crystal, in VASP (3 atoms): 1,327 s on 16 vCPUs (AMD EPYC).", "optB88-vdW single point of the closed cell, in VASP (12 atoms): 450 s on 16 vCPUs (AMD EPYC).", "optB88-vdW single point of a slab, in VASP, 2 runs (12 atoms): 435 to 510 s each on 16 vCPUs (AMD EPYC).", "optB88-vdW single point of a partly opened cut, in VASP (12 atoms): 733 s on 32 vCPUs (AMD EPYC).", "a search of faces in a wider cell on the learned potential PET-MAD, 2 runs (24 to 48 atoms): 174 to 643 s each on 16 vCPUs (AMD EPYC, Intel Xeon).", "r²SCAN+rVV10 phonons and stiffness of the unstrained crystal, in VASP (24 atoms): 6,894 s on 32 vCPUs (AMD EPYC)."]}